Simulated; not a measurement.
{"formula": "K2SnF6", "space_group": "P4_2/mnm", "property": "orbital make-up of the electronic states", "method": {"name": "r²SCAN, with Löwdin's projections of the states", "program": "our DFT code", "known_error": "In our tests on 61 crystals, our DFT code and VASP agreed within 0.05 eV on a centre and 1 point on a share nine times in ten, but another choice of orbitals often changes a share by 10 to 60% of itself, and typically moves a centre by 0.1 eV, or by 0.3 for an early metal's d and 0.7 for a metal's p."}, "notes": ["Our DFT code projects the states on free atoms' orbitals, made orthogonal by Löwdin's method, and our own script averages over energy, so counts and shares are approximate.", "A shell's centre is the mean energy of the middle 80% of its filled states, over all its element's atoms, and its marks are the means around their 10% and 90% points. Its count includes its share of the bonds, so a formally empty shell has one too.", "What a shell has below the lowest energy that is counted, as in the 2s bands of N, O and F, is left out, so its count can be short.", "Energies are from the valence-band top, and states are counted down to −12 eV, or −17 for K 3p and Sn 5s. A shell may have gaps between its marks, so its centre is a mean and needn't be a level. Weight in a distant band can pull a mark far out, and the centre too.", "The shares of the highest filled and the lowest empty state are means over any states that are degenerate with them. Those within 0.3 eV can differ, since a flatter band nearby can outweigh that state.", "These states are calculated without spin–orbit coupling, which would split Sn 5p.", "The remaining notes are on the crystal's structure and ground state.", "The gap of a halide in r²SCAN is typically 25 to 35% too narrow, by our tests."], "caution": "Some of these results are doubtful; see the notes after them.", "structure": {"cell": {"a": 5.526, "c": 11.208}, "sites": [["K", "4e", 0, 0, 0.3371], ["Sn", "2a", 0, 0, 0], ["F", "4f", 0.2529, 0.2529, 0], ["F", "8j", 0.3268, 0.3268, 0.3713]], "relaxed_in": "r²SCAN", "starting_structure": "a guess, made by putting other elements into another crystal's structure, and relaxing or resizing it with learned potentials"}, "values": {"filled_shells": {"K 3p": {"electrons_per_atom": 6.0, "centre_eV": -8.88, "lower_mark_eV": -9.0, "upper_mark_eV": -8.8}, "Sn 5s": {"electrons_per_atom": 0.5, "centre_eV": -4.74, "lower_mark_eV": -4.8, "upper_mark_eV": -4.7}, "Sn 5p": {"electrons_per_atom": 0.7, "centre_eV": -2.48, "lower_mark_eV": -2.6, "upper_mark_eV": -1.7}, "F 2p": {"electrons_per_atom": 5.7, "centre_eV": -0.93, "lower_mark_eV": -2.8, "upper_mark_eV": -0.2}}, "shares_within_0.3_eV_of_the_valence_band_top_percent": {"F 2p": 99, "the rest": 1}, "shares_within_0.3_eV_of_the_conduction_band_bottom_percent": {"Sn 5s": 26, "F 2p": 15, "the rest": 58}, "shares_of_the_highest_filled_state_percent": {"F 2p": 100}, "shares_of_the_lowest_empty_state_percent": {"Sn 5s": 23, "F 2p": 13, "the rest": 64}}, "ground_state": {"method": "r²SCAN", "program": "our DFT code", "energy_above_hull_meV_per_atom": 17, "magnetic_order": "none"}, "notes_on_the_results": {"notes": ["The highest energy at which K 3p holds most of the states is −8.76 eV, and the next band begins 3.95 eV above that.", "The rest of the states lies in shells that aren't named, such as most elements' outer s, or in no orbital, as between the atoms. At the conduction-band bottom it is so large that the named shells are a poor description. Most metals' empty p shells aren't projected on, so their neighbours' counts and shares take in part of that weight.", "The remaining notes are on the crystal's structure and ground state.", "The crystal lies 17 meV per atom above another structure of this formula, one from the Materials Project in space group P-3m1."]}, "run_times": {"this_property": ["Our DFT code, r²SCAN single point with density of states (18 atoms, 75 k-points, 500-point k-mesh for the density of states): 19 s on 16 vCPUs (Intel Xeon)."]}}